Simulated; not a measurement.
{"formula": "TiNbGe", "space_group": "P-62m", "property": "orbital make-up of the electronic states", "method": {"name": "r²SCAN, with Löwdin's projections of the states", "program": "our DFT code", "known_error": "In our tests on 61 crystals, our DFT code and VASP agreed within 0.05 eV on a centre and 1 point on a share nine times in ten, but another choice of orbitals often changes a share by 10 to 60% of itself, and typically moves a centre by 0.1 eV, or by 0.3 for an early metal's d and 0.7 for a metal's p."}, "notes": ["Our DFT code projects the states on free atoms' orbitals, made orthogonal by Löwdin's method, and our own script averages over energy, so counts and shares are approximate.", "A shell's centre is the mean energy of the middle 80% of its filled states, over all its element's atoms, and its marks are the means around their 10% and 90% points. Its count includes its share of the bonds, so a formally empty shell has one too.", "Energies are from the Fermi level, and states are counted down to −17 eV. A shell may have gaps between its marks, so its centre is a mean and needn't be a level. Weight in a distant band can pull a mark far out, and the centre too.", "Densities of states are of both spins, and are converged to about 5%, except beside narrow peaks and in dips. Those at the Fermi level are averaged over about 0.1 eV, so beside a steep edge they take in its tail.", "The rest of the states lies in shells that aren't named, such as most elements' outer s, or in no orbital, as between the atoms. Most metals' empty p shells aren't projected on, so their neighbours' counts and shares take in part of that weight."], "values": {"filled_shells": {"Ti 3d": {"electrons_per_atom": 2.9, "centre_eV": -2.07, "lower_mark_eV": -5.0, "upper_mark_eV": -0.6}, "Nb 4d": {"electrons_per_atom": 4.4, "centre_eV": -2.3, "lower_mark_eV": -5.5, "upper_mark_eV": -0.9}, "Ge 4s": {"electrons_per_atom": 1.3, "centre_eV": -9.69, "lower_mark_eV": -10.5, "upper_mark_eV": -7.6}, "Ge 4p": {"electrons_per_atom": 3.1, "centre_eV": -3.62, "lower_mark_eV": -5.2, "upper_mark_eV": -2.1}}, "states_at_the_fermi_level_per_eV_per_atom": 0.55, "mean_states_per_eV_per_atom_in_ranges_from_the_fermi_level": {"−1.5 to 0 eV": 0.57, "−0.3 to 0 eV": 0.4, "0 to 0.3 eV": 1.27, "0 to 1.5 eV": 0.87}, "shares_at_the_fermi_level_percent": {"Ti 3d": 56, "Nb 4d": 35, "Ge 4p": 4, "the rest": 4}, "states_at_the_fermi_level_per_eV_per_atom_of_its_element": {"Ti 3d": 0.93, "Nb 4d": 0.58, "Ge 4s": 0.006, "Ge 4p": 0.067}}, "structure": {"cell": {"a": 6.889, "c": 3.603}, "sites": [["Ti", "3f", 0.2548, 0, 0], ["Nb", "3g", 0.5846, 0, 0.5], ["Ge", "1b", 0, 0, 0.5], ["Ge", "2c", "1/3", "2/3", 0]], "relaxed_in": "r²SCAN", "starting_structure": "a calculated one from the Open Quantum Materials Database"}, "ground_state": {"method": "r²SCAN", "program": "our DFT code", "energy_above_hull_meV_per_atom": 0, "magnetic_order": "none"}, "notes_on_the_results": {"notes": ["Within 1.5 eV of the Fermi level the density of states, per eV and atom and averaged over about 0.1 eV, is highest (1.67) at +0.25 eV. It stays above half of that from +0.08 to +0.47 eV. Within 1.5 eV of the Fermi level it is lowest (0.24) at −0.40 eV."]}, "run_times": {"this_property": ["Our DFT code, r²SCAN single point with density of states (9 atoms, 360 k-points, 2,178-point k-mesh for the density of states): 74 s on 4 vCPUs (AMD EPYC)."]}}